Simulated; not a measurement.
{"formula": "Mg2MnSbO6", "space_group": "P2_1/m", "property": "magnetic ground state among collinear orders", "method": {"name": "r²SCAN+U (U = 1.7 eV on Mn)", "program": "dft", "known_error": "On oxides and halides with a U in our tests, it told rightly whether a magnet has a net moment or is an antiferromagnet in 158 of 184, missed measured ordered moments by 0.3 μB on average, and gave an order to 10 of 11 that really have none. Its competing phases and elements may have used any of our builds. Put on one zero, their energies agreed within 0.13 meV per atom in nine of ten, but about one magnetic run in fifty ended in another state."}, "notes": ["The moments are spins alone, and a site's is that within a sphere whose radius is about 0.4 of its atom's shortest bond.", "A label such as O4 counts that element's sites, in the structure's order.", "The values with spin–orbit coupling rest on a further run, with no atom moved and the spins started along c. All the others leave it out.", "Another structure of this formula, one from Alexandria in space group P1, lies 55 meV per atom below the crystal.", "In our tests on oxides, the gap in r²SCAN with a U missed measured ones by 0.5 eV on average, and was about as often too wide as too narrow."], "caution": "Some of these results are doubtful; see the notes after them.", "values": {"magnetic_order": "antiferromagnetic", "kind_of_order_is_decided_in_this_method": true, "net_moment_μB_per_formula_unit": 0.0, "site_moments_μB": {"Mn": [3.36, -3.36], "O4": [0.03, -0.03]}, "with_spin_orbit": {"sizes_of_spin_moments_μB": {"Mn": 3.36}}, "without_it_on_the_same_k_points": {"sizes_of_spin_moments_μB": {"Mn": 3.36}}, "list_of_orders": [{"order": "the ground state's order (spins opposed in none of the Mn–Mn pairs at 3.73 Å, all at 5.24 Å and none at 5.34 Å)", "energy_meV_per_magnetic_atom": -2.2}, {"order": "spins opposed in none of the Mn–Mn pairs at 3.73 Å, all at 5.24 Å and all at 5.34 Å", "energy_meV_per_magnetic_atom": -2.0}, {"order": "parallel spins", "energy_meV_per_magnetic_atom": 0}, {"order": "spins opposed in none of the Mn–Mn pairs at 3.73 Å, none at 5.24 Å and all at 5.34 Å", "energy_meV_per_magnetic_atom": 0.5}, {"order": "spins opposed in all of the Mn–Mn pairs at 3.73 Å, all at 5.24 Å and none at 5.34 Å", "energy_meV_per_magnetic_atom": 5.3}]}, "structure": {"cell": {"a": 5.244, "b": 7.451, "c": 5.344, "beta": 94.72}, "sites": [["Mg", "2e", 0.0261, 0.25, 0.5694], ["Mg", "2e", 0.5331, 0.25, 0.0276], ["Mn", "2a", 0, 0, 0], ["Sb", "2d", 0.5, 0, 0.5], ["O", "2e", 0.6336, 0.25, 0.4202], ["O", "2e", 0.892, 0.25, 0.9273], ["O", "4f", 0.1687, 0.063, 0.3208], ["O", "4f", 0.3438, 0.0705, 0.8015]], "relaxed_in": "r²SCAN+U (U = 1.7 eV on Mn)", "starting_structure": "a calculated one from the Alexandria database"}, "ground_state": {"method": "r²SCAN+U", "program": "dft", "energy_above_hull_meV_per_atom": 84}, "notes_on_the_results": {"notes": ["By their coarse meshes of k-points, the list's energies can be several meV off.", "Spins are parallel out to 3.73 Å, and opposed in all of the Mn–Mn pairs at 5.24 Å and in none at 5.34 Å. The spins form alternating (100) layers, 5.2 Å apart. The pairs that O bridges at over 140° are Mn–O–Mn at 3.73 Å (141°), all parallel.", "This is the lowest state found from 12 collinear starts. The list's distances and energies, per Mn, are from rougher runs with fewer k-points, on the structure relaxed from parallel spins. With the full k-points, and relaxed only where that promised a gain, this state lies 2.2 meV per Mn below parallel spins. Relaxing this order promised next to no gain, so its structure is the one to which the parallel start relaxed. The list leaves out further states, from +2.1 up.", "The electrons with a U may settle in several states, and this is the lowest that a search found in this cell."]}}